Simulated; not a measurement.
{"series": "Permittivity and gap: anatase TiO₂, as a (001) film strained towards the lattice of SrRuO₃", "what_changes": "the share of the misfit", "about": "These values are gathered from the members' own records, and the series may have further members that aren't given here. A pair of members is compared in the methods that have both. The methods disagree on it if two put it in opposite orders, each by more than any stated margin, and it's otherwise too close to tell if one is within that margin. Signs are counted likewise. A percentage is null where the mean size is within the margin. Agreement between methods doesn't show that they're right.", "quantities": [{"quantity": "1000 over the static permittivity normal to the film", "methods_and_checks": ["DFT in VASP at 0 K, in small ordered cells, from structures that the learned potential PET-MAD proposed. Each functional has its own relaxations. A ferroelectric cell's permittivity is that of one frozen domain. So a dopant or strain that makes it more polar can lower it here, and yet raise it at room temperature, by bringing the Curie point nearer. No such permittivity has a check against measurements. Of the checks against measurements that bear on such cells, r²SCAN+rVV10 passed 1 and missed 3, as the members' records say."], "members": [{"member": "0%", "r²SCAN+rVV10": 36.0, "PBEsol": 33.8, "LDA": 36.5}, {"member": "50%", "r²SCAN+rVV10": 37.4, "PBEsol": 35.0, "LDA": 37.4}, {"member": "100%", "r²SCAN+rVV10": 19.3, "PBEsol": 14.6, "LDA": 30.0}], "agreement": {"margin": 0.5, "all methods": {"on_each_member's_sign": {"agree": 3, "disagree": 0}, "on_each_pair's_order": {"agree": 3, "disagree": 0}}, "PBEsol against r²SCAN+rVV10": {"on_each_member's_sign": {"agree": 3, "disagree": 0}, "on_each_pair's_order": {"agree": 3, "disagree": 0}, "mean_difference": -3.1, "mean_absolute_difference_as_percent_of_the_mean_size": 10.0, "mean_absolute_difference_in_changes_between_members_as_percent_of_their_mean_size": 13.8}, "LDA against r²SCAN+rVV10": {"on_each_member's_sign": {"agree": 3, "disagree": 0}, "on_each_pair's_order": {"agree": 3, "disagree": 0}, "mean_difference": 3.73, "mean_absolute_difference_as_percent_of_the_mean_size": 12.1, "mean_absolute_difference_in_changes_between_members_as_percent_of_their_mean_size": 59.1}}}, {"quantity": "1000 over the mean static permittivity", "methods_and_checks": ["DFT in VASP at 0 K, in small ordered cells, from structures that the learned potential PET-MAD proposed. Each functional has its own relaxations. A ferroelectric cell's permittivity is that of one frozen domain. So a dopant or strain that makes it more polar can lower it here, and yet raise it at room temperature, by bringing the Curie point nearer. No such permittivity has a check against measurements. Of the checks against measurements that bear on such cells, r²SCAN+rVV10 passed 1 and missed 3, as the members' records say."], "members": [{"member": "0%", "r²SCAN+rVV10": 20.9, "PBEsol": 19.2, "LDA": 22.4}, {"member": "50%", "r²SCAN+rVV10": 13.2, "PBEsol": 11.6, "LDA": 15.9}, {"member": "100%", "r²SCAN+rVV10": 16.2, "PBEsol": 13.6, "LDA": 12.6}], "agreement": {"margin": 0.4, "all methods": {"on_each_member's_sign": {"agree": 3, "disagree": 0}, "on_each_pair's_order": {"agree": 2, "disagree": 1}}, "PBEsol against r²SCAN+rVV10": {"on_each_member's_sign": {"agree": 3, "disagree": 0}, "on_each_pair's_order": {"agree": 3, "disagree": 0}, "mean_difference": -1.97, "mean_absolute_difference_as_percent_of_the_mean_size": 11.7, "mean_absolute_difference_in_changes_between_members_as_percent_of_their_mean_size": 13.0}, "LDA against r²SCAN+rVV10": {"on_each_member's_sign": {"agree": 3, "disagree": 0}, "on_each_pair's_order": {"agree": 2, "disagree": 1}, "mean_difference": 0.2, "mean_absolute_difference_as_percent_of_the_mean_size": 15.5, "mean_absolute_difference_in_changes_between_members_as_percent_of_their_mean_size": 81.8}}}, {"quantity": "the permittivity between fields of ±1 MV/cm normal to the film", "methods_and_checks": ["DFT in VASP at 0 K, in small ordered cells, from structures that the learned potential PET-MAD proposed. Each functional has its own relaxations. Of the checks against measurements that bear on such cells, r²SCAN+rVV10 passed none and missed 1, as the members' records say."], "members": [{"member": "0%", "r²SCAN+rVV10": 27.8, "PBEsol": 29.6, "LDA": 27.4}, {"member": "50%", "r²SCAN+rVV10": 26.8, "PBEsol": 28.5, "LDA": 26.7}, {"member": "100%", "r²SCAN+rVV10": 50.8, "PBEsol": 64.5, "LDA": 33.5}], "agreement": {"margin": 1.0, "all methods": {"on_each_member's_sign": {"agree": 3, "disagree": 0}, "on_each_pair's_order": {"agree": 2, "disagree": 0, "too_close_to_tell": 1}}, "PBEsol against r²SCAN+rVV10": {"on_each_member's_sign": {"agree": 3, "disagree": 0}, "on_each_pair's_order": {"agree": 2, "disagree": 0, "too_close_to_tell": 1}, "mean_difference": 5.73, "mean_absolute_difference_as_percent_of_the_mean_size": 16.3, "mean_absolute_difference_in_changes_between_members_as_percent_of_their_mean_size": 50.0}, "LDA against r²SCAN+rVV10": {"on_each_member's_sign": {"agree": 3, "disagree": 0}, "on_each_pair's_order": {"agree": 2, "disagree": 0, "too_close_to_tell": 1}, "mean_difference": -5.93, "mean_absolute_difference_as_percent_of_the_mean_size": 16.9, "mean_absolute_difference_in_changes_between_members_as_percent_of_their_mean_size": 71.7}}}, {"quantity": "the gap, in eV", "methods_and_checks": ["DFT in VASP at 0 K, in small ordered cells, from structures that the learned potential PET-MAD proposed. Each functional has its own relaxations, but for the hybrids and any G₀W₀, which are on the r²SCAN+rVV10 structures. Of the checks against measurements that bear on such cells, HSE06 passed 1 and missed none, as the members' records say."], "members": [{"member": "0%", "r²SCAN+rVV10": 2.55, "PBEsol": 2.14, "LDA": 2.11, "HSE06": 3.69, "dielectric-dependent hybrid": 3.5}, {"member": "50%", "r²SCAN+rVV10": 2.37, "PBEsol": 1.98, "LDA": 1.94, "HSE06": 3.52, "dielectric-dependent hybrid": 3.31, "G₀W₀": 3.71}, {"member": "100%", "r²SCAN+rVV10": 2.53, "PBEsol": 2.12, "LDA": 1.91, "HSE06": 3.67, "dielectric-dependent hybrid": 3.53}], "agreement": {"margin": 0.02, "all methods": {"on_each_member's_sign": {"agree": 3, "disagree": 0}, "on_each_pair's_order": {"agree": 1, "disagree": 2}}, "PBEsol against r²SCAN+rVV10": {"on_each_member's_sign": {"agree": 3, "disagree": 0}, "on_each_pair's_order": {"agree": 2, "disagree": 0, "too_close_to_tell": 1}, "mean_difference": -0.403, "mean_absolute_difference_as_percent_of_the_mean_size": 16.2, "mean_absolute_difference_in_changes_between_members_as_percent_of_their_mean_size": 11.1}, "LDA against r²SCAN+rVV10": {"on_each_member's_sign": {"agree": 3, "disagree": 0}, "on_each_pair's_order": {"agree": 1, "disagree": 1, "too_close_to_tell": 1}, "mean_difference": -0.497, "mean_absolute_difference_as_percent_of_the_mean_size": 20.0, "mean_absolute_difference_in_changes_between_members_as_percent_of_their_mean_size": 105.6}, "HSE06 against r²SCAN+rVV10": {"on_each_member's_sign": {"agree": 3, "disagree": 0}, "on_each_pair's_order": {"agree": 2, "disagree": 0, "too_close_to_tell": 1}, "mean_difference": 1.14, "mean_absolute_difference_as_percent_of_the_mean_size": 46.0, "mean_absolute_difference_in_changes_between_members_as_percent_of_their_mean_size": 5.6}, "dielectric-dependent hybrid against r²SCAN+rVV10": {"on_each_member's_sign": {"agree": 3, "disagree": 0}, "on_each_pair's_order": {"agree": 2, "disagree": 0, "too_close_to_tell": 1}, "mean_difference": 0.963, "mean_absolute_difference_as_percent_of_the_mean_size": 38.8, "mean_absolute_difference_in_changes_between_members_as_percent_of_their_mean_size": 33.3}}}]}